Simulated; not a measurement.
{"formula": "BaRh2F12", "space_group": "P-1", "property": "relaxed structure and formation energy", "method": {"name": "r²SCAN+rVV10", "program": "dft", "known_error": "On layered crystals in our tests, it missed measured formation enthalpies by 0.08 eV per atom and volumes by 1.9% on average; but in 131 F-rich crystals, r²SCAN+rVV10, mostly without a U, made every volume smaller than the measured one, by 6% on average. Its competing phases and elements may have used any of our builds. Put on one zero, their energies agreed within 0.13 meV per atom in nine of ten, but about one magnetic run in fifty ended in another state."}, "notes": ["The hull is built from a list of measured and predicted phases of these elements, in the same method. Most of those were relaxed by a learned potential and then loosely by DFT, which in a few left the potential's cell as it was.", "In our tests the cohesive energies of 22 transition metals missed by 0.4 eV per atom on average, and a compound carries its elements' errors in proportion.", "A label such as F1 counts that element's sites, in the structure's order.", "The formation energy is relative to bcc Ba, fcc Rh and F₂ molecules.", "Our list of phases has no other structure of this formula, so none was compared.", "Its gap is called direct or indirect in the zone of the magnetic cell, which is twice as large as the crystal's primitive cell and folds its bands.", "Without a U, the gap in r²SCAN+rVV10 of a compound with moments on an open d shell can be several times too narrow.", "The calculation leaves out spin–orbit coupling, which is strong on Rh, and can change or remove the moments, and with them the order and any gap.", "r²SCAN+rVV10 can choose the wrong magnetic order, or give one to a crystal that really has none."], "caution": "Some of these results are doubtful; see the notes after them.", "values": {"formation_energy_eV_per_atom": -2.174, "energy_above_hull_meV_per_atom": 0, "cohesive_energy_eV_per_atom": 3.81, "band_gap_eV": 0.3, "gap_is_direct": false, "least_direct_gap_eV": 0.32, "density_g_per_cm3": 4.74, "volume_Å3_per_atom": 13.34, "magnetic_order": "antiferromagnetic", "kind_of_order_is_decided_in_this_method": false, "net_moment_μB_per_formula_unit": 0.0, "dimensions_of_bonding": 2, "is_polar": false, "nearest_neighbours_Å": {"Rh–F": 1.8, "Ba–F": 2.74}, "neighbours": {"Ba": "12 F at 2.74 to 2.90 Å [BaF₁₂ cuboctahedron]", "Rh": "6 F at 1.80 to 1.93 Å [RhF₆ octahedron, angles 85 to 95°]", "F1 and F4": "1 Rh at 1.88 to 1.89 Å and 1 Ba at 2.74 to 2.81 Å", "F2 and F5": "1 Rh at 1.80 to 1.84 Å", "F3 and F6": "1 Rh at 1.90 to 1.93 Å and 2 Ba at 2.78 to 2.90 Å"}, "shortest_distances_of_other_pairs_Å": {"Ba–Rh": 3.6}, "lowest_mixture_of_other_formulas": [{"formula": "BaRhF6", "space_group": "R-3", "share_of_atoms": 0.533, "formation_energy_eV_per_atom": -2.795, "structure_is_by_analogy": true}, {"formula": "RhF6", "space_group": "Pnma", "share_of_atoms": 0.467, "formation_energy_eV_per_atom": -1.445, "structure_is_from": "the Materials Project"}], "energy_above_that_mixture_meV_per_atom": -9}, "structure": {"cell": {"a": 4.837, "b": 4.894, "c": 8.733, "alpha": 92.15, "beta": 101.95, "gamma": 97.28}, "sites": [["Ba", "1a", 0, 0, 0], ["Rh", "2i", 0.3125, 0.3946, 0.7238], ["F", "2i", 0.0444, 0.8254, 0.3061], ["F", "2i", 0.1541, 0.6783, 0.6216], ["F", "2i", 0.2242, 0.5344, 0.9108], ["F", "2i", 0.3326, 0.3762, 0.225], ["F", "2i", 0.3949, 0.2375, 0.5521], ["F", "2i", 0.4629, 0.1116, 0.8507]], "relaxed_in": "r²SCAN+rVV10", "before_relaxation": {"source": "a calculated one from the Open Quantum Materials Database", "space_group": "P1", "cell": {"a": 4.865, "b": 5.165, "c": 8.54, "alpha": 76.03, "beta": 78.79, "gamma": 62.47}, "sites": [["Ba", "1a", 0, 0, 0], ["Rh", "1a", 0.318, 0.3015, 0.2546], ["Rh", "1a", 0.4903, 0.492, 0.67], ["F", "1a", 0.0604, 0.724, 0.657], ["F", "1a", 0.1289, 0.1355, 0.4309], ["F", "1a", 0.1853, 0.6415, 0.3447], ["F", "1a", 0.3821, 0.2796, 0.8715], ["F", "1a", 0.4532, 0.9654, 0.1485], ["F", "1a", 0.4887, 0.7684, 0.7836], ["F", "1a", 0.4956, 0.4905, 0.0673], ["F", "1a", 0.4997, 0.1991, 0.5779], ["F", "1a", 0.6197, 0.6693, 0.4724], ["F", "1a", 0.7258, 0.1154, 0.3148], ["F", "1a", 0.9189, 0.2634, 0.7073], ["F", "1a", 0.9541, 0.4867, 0.139]]}}, "notes_on_the_results": {"notes": ["DFT reaches this structure both by itself and after a learned potential has taken the relaxation's first steps. No distortion of lower symmetry was looked for, except any that an order of spins or orbitals brings, so the crystal may be unstable against one.", "The crystal's relaxation began in space group P1 with 15 atoms in the primitive cell, and ended within 0.03 Å of the higher symmetry of space group P-1.", "Through its 12 F, Ba shares faces with 2 Rh, edges with 4 Ba, and corners with 6 Rh. Through its 6 F, Rh shares a face with 1 Ba, and corners with 3 Ba.", "The strongest bonds, judged by their lengths, form layers, and the shortest contact between those is F–F at 2.74 Å.", "The magnetic order is undecided, since the lowest states are too close to rank with confidence."]}, "run_times": {"relaxation_and_ground_state": ["The learned potential PET-MAD, first guess at the structure, which DFT may not use (15 atoms): 17 s on 4 vCPUs (AMD EPYC).", "r²SCAN+rVV10 single point, 32 runs: from 10 s (15 atoms, 96 k-points, light settings) to 38 s (30 atoms, 84 k-points, spin-polarised, light settings) on 16 vCPUs (AMD EPYC), summing to 12 min.", "r²SCAN+rVV10 relaxation, 8 runs (spin-polarised): from 15 s (15 atoms, 48 k-points, 2 steps) to 2.9 min (15 atoms, 196 k-points, 20 steps) on 16 vCPUs (AMD EPYC), summing to 8.4 min.", "r²SCAN+rVV10 single point with band energies, 2 runs (30 atoms, 96 k-points, spin-polarised): 85 s (bands at 45 k-points) and 3.0 min (bands at 195 k-points) on 16 vCPUs (AMD EPYC).", "Together these used 6.6 vCPU-hours."]}}